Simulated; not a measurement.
{"formula": "Fe(C4H4N8)(SCN)2·2H2O", "space_group": "P-1", "property": "Seebeck coefficient against doping and temperature", "of": {"carriers": "holes"}, "method": {"name": "Boltzmann equation at a constant relaxation time, on HSE06's bands with spin–orbit coupling, as our own script fitted them to its levels and r²SCAN's", "program": "The DFT code and BoltzTraP2 26.3.1", "known_error": "In our tests on 16 doped crystals with gaps under 1 eV in r²SCAN, it missed 66 measured coefficients by 20 μV/K in the median, and nine in ten by under 70."}, "notes": ["BoltzTraP2 interpolated the bands from 142 k-points that symmetry leaves distinct, and misses further points near the edges by about 1 meV.", "Each mass is that of one parabolic band with as many holes and the same conductivity or Seebeck coefficient.", "The values without an axis are for grains of all orientations side by side. In so low a symmetry the axes are the conductivity's principal ones, which are found anew at each doping and temperature.", "While one sign of carrier conducts, the coefficient depends on how the relaxation time changes with energy, and not on its length. The second set of values has scattering in proportion to the density of states, which in doped crystals missed measurements by more, nearly always falling short, and sometimes had the wrong sign.", "The highest power factor is sought among the dopings of 10¹⁷ to 10²¹ per cm³ that give the coefficient the carriers' own sign, and leave the Fermi level within 0.5 eV of the gap.", "Doping only moves the Fermi level in the static crystal's bands, which is crude at 10²¹ per cm³. Phonon drag and polarons are left out, and whether the crystal can be so doped or so heated isn't calculated."], "caution": "Some of these results are doubtful; see the notes after them.", "structure": {"cell": {"a": 5.861, "b": 6.671, "c": 8.668, "alpha": 84.17, "beta": 82.53, "gamma": 70.99}, "sites": [["Fe", "1a", 0, 0, 0], ["C", "2i", 0.0681, 0.7643, 0.7222], ["C", "2i", 0.2396, 0.3575, 0.2497], ["C", "2i", 0.3174, 0.1649, 0.7449], ["O", "2i", 0.3054, 0.7701, 0.041], ["N", "2i", 0.0369, 0.353, 0.3462], ["N", "2i", 0.0559, 0.5608, 0.5139], ["N", "2i", 0.0624, 0.1729, 0.1467], ["N", "2i", 0.1742, 0.1158, 0.835], ["N", "2i", 0.2575, 0.249, 0.1295], ["H", "2i", 0.2295, 0.7998, 0.6717], ["H", "2i", 0.3614, 0.4392, 0.2735], ["H", "2i", 0.3279, 0.764, 0.1518], ["H", "2i", 0.4574, 0.7881, 0.9863], ["S", "2i", 0.4784, 0.7643, 0.3735]], "relaxed_in": "r²SCAN+rVV10", "starting_structure": "a measured one from the Crystallography Open Database"}, "values": {"net_doping_per_cm3": [1e+18, 1e+19, 1e+20, 1e+21], "seebeck_coefficient_microvolt_per_K": {"300 K": [718, 520, 322, 126], "600 K": [764, 566, 367, 165], "900 K": [790, 592, 393, 192]}, "seebeck_coefficient_with_scattering_by_density_of_states_microvolt_per_K": {"300 K": [641, 443, 248, 81], "600 K": [735, 537, 340, 149], "900 K": [778, 580, 382, 187]}, "seebeck_coefficient_by_axis_microvolt_per_K": {"best conducting": {"300 K": [723, 525, 327, 128], "600 K": [755, 557, 358, 152], "900 K": [774, 575, 376, 172]}, "second": {"300 K": [689, 491, 295, 117], "600 K": [801, 603, 406, 220], "900 K": [842, 645, 447, 252]}, "third": {"300 K": [706, 508, 312, 129], "600 K": [797, 599, 401, 210], "900 K": [834, 637, 438, 242]}}, "conductivity_over_relaxation_time_1e18_per_ohm_m_s": {"300 K": [0.0061, 0.06, 0.59, 4.8], "600 K": [0.0034, 0.034, 0.33, 2.8], "900 K": [0.0023, 0.023, 0.23, 2.0]}, "conductivity_over_relaxation_time_by_axis_1e18_per_ohm_m_s": {"best conducting": {"300 K": [0.015, 0.15, 1.5, 12], "600 K": [0.0081, 0.081, 0.8, 6.8], "900 K": [0.0052, 0.052, 0.51, 4.5]}, "second": {"300 K": [0.0023, 0.023, 0.22, 1.5], "600 K": [0.0013, 0.013, 0.13, 1.2], "900 K": [0.0011, 0.011, 0.11, 1.1]}, "third": {"300 K": [0.0011, 0.011, 0.1, 0.76], "600 K": [0.00064, 0.0064, 0.063, 0.57], "900 K": [0.00053, 0.0053, 0.052, 0.5]}}, "undoped_seebeck_coefficient_microvolt_per_K": {"900 K": 412}, "undoped_seebeck_coefficient_with_scattering_by_density_of_states_microvolt_per_K": {"900 K": 442}, "undoped_seebeck_coefficient_by_axis_microvolt_per_K": {"best conducting": {"900 K": 750}, "second": {"900 K": -90}, "third": {"900 K": -96}}, "undoped_conductivity_over_relaxation_time_1e18_per_ohm_m_s": {"900 K": 6.3e-05}, "undoped_conductivity_over_relaxation_time_by_axis_1e18_per_ohm_m_s": {"best conducting": {"900 K": 0.00011}, "second": {"900 K": 5.1e-05}, "third": {"900 K": 2.5e-05}}, "undoped_carriers_of_each_sign_per_cm3": {"900 K": 1.9e+16}, "fermi_level_below_the_valence_band_top_eV": {"300 K": [-0.16, -0.1, -0.04, 0.03], "600 K": [-0.38, -0.26, -0.14, -0.01], "900 K": [-0.61, -0.43, -0.25, -0.06]}, "conductivity_mass_in_electron_masses": {"300 K": [4.6, 4.7, 4.8, 5.8], "600 K": [8.4, 8.4, 8.5, 9.9], "900 K": [12, 12, 12, 14]}, "seebeck_mass_in_electron_masses": {"300 K": [5.7, 5.7, 5.6, 4.8], "600 K": [4.1, 4.1, 4.0, 3.5], "900 K": [3.3, 3.3, 3.3, 3.0]}, "highest_power_factor_over_relaxation_time_1e10_W_per_m_K2_s": {"300 K": 9.4, "600 K": 8.1, "900 K": 7.4}, "doping_at_that_power_factor_per_cm3": {"300 K": 5e+20, "600 K": 7e+20, "900 K": 9e+20}, "seebeck_coefficient_at_that_power_factor_microvolt_per_K": {"300 K": 189, "600 K": 199, "900 K": 202}, "gap_of_these_bands_eV": 1.83}, "ground_state": {"method": "r²SCAN+rVV10", "program": "dft", "energy_above_hull_meV_per_atom": 336, "magnetic_order": "none", "kind_of_order_is_decided_in_this_method": false}, "notes_on_the_results": {"notes": ["The bands are r²SCAN's, corrected by a fit to HSE06's own levels at 49 k-points. Near the edges the fit misses a point that is left out of it by about 16 meV, on average.", "The bands have a gap of 1.83 eV, against a gap of 0.68 eV in r²SCAN with spin–orbit coupling.", "Within 0.3 eV of their top, the valence bands have maxima at the zone-boundary point k = (0, 0, 0.5) (one valley), at the zone-boundary point k = (0.5, 0.5, 0.5) (one valley, 0.04 eV lower), at the zone-boundary point k = (0.5, 0, 0.5) (one valley, 0.13 eV lower) and at a point near k = (−0.24, 0.12, 0.35) (2 valleys, 0.30 eV lower). Here k is in the reciprocal axes of the conventional cell. Near the valence band's top the fit misses one of HSE06's own levels by 68 meV, so a valley there may be only the fit's, and the holes' masses and coefficients may be well off. Valleys with a barrier of under 15 meV between them count as one.", "The undoped values hang on the gap, and the coefficient above all on the assumption that electrons and holes have the same relaxation time. At 900 K they hold only for a perfect crystal, since a real one's defects can outnumber so few carriers. At 900 K the coefficient can be tens of μV/K off, since the sums count no state over 18 kT from the Fermi level. At 300 and 600 K the gap is too wide for the sums to give them.", "The remaining notes are on the crystal's structure and ground state.", "Its volume ends 8% smaller than in the measured structure from which it began. The calculation leaves out thermal and zero-point expansion.", "An atom of Fe has a shortest bond of 1.90 Å, against 2.11 in the starting structure. So it may have ended in a lower spin state than the real crystal's, and then the structure, moments and gap aren't the real one's.", "With one of its ions in another spin state, the crystal lies about as low, and the real one may be in that state.", "At its size, the gap in r²SCAN+rVV10 is typically 20 to 40% too narrow, by our tests, and can be under half the real one."]}, "run_times": {"this_property": ["r²SCAN single point (29 atoms, 32 k-points): 11 s on 4 vCPUs (AMD EPYC).", "r²SCAN single point (29 atoms, 140 k-points): 12 s on 16 vCPUs (AMD EPYC).", "r²SCAN single point with band energies, 3 runs (29 atoms, 80 k-points): from 13 s (bands at 30 k-points) to 19 s (bands at 230 k-points) on 16 vCPUs (AMD EPYC), summing to 47 s.", "r²SCAN+SOC single point with band energies, 5 runs (29 atoms, 60 k-points): from 20 s (bands at 7 k-points) to 44 s (bands at 71 k-points) on 16 vCPUs (AMD EPYC), summing to 2.8 min.", "Gaussian-process model of a hybrid's correction to the bands, 4 runs: 1 s each on 4 vCPUs (Intel Xeon), summing to 4 s.", "HSE06+SOC single point with band energies, 3 runs (29 atoms, 12 k-points, light settings): from 98 s (bands at 12 k-points) to 1.9 min (bands at 18 k-points) on 16 vCPUs (AMD EPYC), summing to 5.3 min.", "BoltzTraP2, band interpolation and Boltzmann transport (29 atoms, 4 bands, 142 irreducible k-points): 3 s on 4 vCPUs (Intel Xeon).", "BoltzTraP2, band interpolation and search for valleys (29 atoms, 4 bands, 142 irreducible k-points): 2 s on 4 vCPUs (Intel Xeon).", "Together these used 2.4 vCPU-hours."]}}